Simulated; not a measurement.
{"formula": "RbBiZnSe3", "space_group": "P2_1/m", "property": "electric field gradients and quadrupole couplings", "method": {"name": "r²SCAN+rVV10", "program": "dft", "known_error": "In our tests on 74 crystals, 83 quadrupole couplings of various elements lay typically 10% from the measured ones, and within 25% four times in five, though small ones can be far off."}, "notes": ["The gradients are for atoms at rest. Vzz is the tensor's principal value of largest size. A coupling is the size of eQVzz/h, for the isotope's tabulated quadrupole moment Q (Stone, IAEA, INDC(NDS)-0833, 2021, and for Bi arXiv:2503.19488). A site's number counts its element's sites in the structure's order. The gradients are calculated with harder PAW data than usual, which can change the gradients at elements other than Bi by about a tenth.", "Spin–orbit coupling is left out, which can move the gradients at and beside Bi. In our tests it moved some heavy elements' by next to nothing, and Bi's in Bi₂Se₃ by over half.", "The remaining notes are on the crystal's structure and ground state.", "Without spin–orbit coupling, the gap in r²SCAN+rVV10 of a compound of Pb, Bi or Po can be far wider than the real one, as it is in PbTe and Bi₂Te₃.", "With spin–orbit coupling a gap in r²SCAN+rVV10 is usually too narrow, so it needn't be nearer the real one than the gap without."], "values": {"sites": {"Rb": {"Vzz_1e21_V_per_m2": -1.6, "asymmetry": 0.74, "isotope": "87Rb", "quadrupole_coupling_size_MHz": 5.16, "highest_NQR_line_MHz": 2.81}, "Bi": {"Vzz_1e21_V_per_m2": -8.49, "asymmetry": 0.32, "Vzz_axis": "towards a neighbouring Se", "isotope": "209Bi", "quadrupole_coupling_size_MHz": 86.7, "highest_NQR_line_MHz": 14.3}, "Zn": {"Vzz_1e21_V_per_m2": -2.0, "asymmetry": 0.53, "isotope": "67Zn", "quadrupole_coupling_size_MHz": 5.89, "highest_NQR_line_MHz": 1.69}, "Se1": {"Vzz_1e21_V_per_m2": -1.44, "asymmetry": 0.72}, "Se2": {"Vzz_1e21_V_per_m2": 11.4, "asymmetry": 0.15}, "Se3": {"Vzz_1e21_V_per_m2": -7.8, "asymmetry": 0.64}}}, "structure": {"cell": {"a": 9.471, "b": 4.166, "c": 9.737, "beta": 106.75}, "sites": [["Rb", "2e", 0.1952, 0.25, 0.2388], ["Bi", "2e", 0.6648, 0.25, 0.1322], ["Zn", "2e", 0.0835, 0.25, 0.6088], ["Se", "2e", 0.118, 0.25, 0.8667], ["Se", "2e", 0.5474, 0.25, 0.8372], ["Se", "2e", 0.813, 0.25, 0.4721]], "relaxed_in": "r²SCAN+rVV10", "starting_structure": "a calculated one from the Alexandria database"}, "ground_state": {"method": "r²SCAN+rVV10", "program": "dft", "energy_above_hull_meV_per_atom": 26, "magnetic_order": "none"}, "notes_on_the_results": {"notes": ["By Löwdin's projections, Bi's p orbital along the axis of Vzz holds 0.76 electrons, and the two across it 0.76 each on average. These counts move charge from anions to cations, so they compare only between sites with like neighbours, and to about 0.03 electron. In our tests an imbalance of under 0.2 electron followed the gradient poorly."]}, "run_times": {"this_property": ["r²SCAN+rVV10 single point with electric field gradients (12 atoms, 100 k-points, 800 eV cutoff): 52 s on 16 vCPUs (Intel Xeon).", "r²SCAN+rVV10 single point (12 atoms, 100 k-points): 15 s on 16 vCPUs (Intel Xeon).", "Together these used 18 vCPU-minutes."]}}